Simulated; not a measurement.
{"formula": "Y4UP5", "space_group": "Immm", "property": "plasma frequency and Fermi velocity", "method": {"name": "r²SCAN", "program": "The DFT code and BoltzTraP2 26.3.1", "known_error": "In our tests on 28 metals, its plasma frequencies missed the measured ones by 13% in the median and were mostly too high, most of all in the magnets Fe and FeSn, at 1.7 and 2.6 times the measured."}, "notes": ["BoltzTraP2 interpolated the bands from 1508 irreducible k-points. The sums over the Fermi surface are at 300 K, without spin–orbit coupling. The plasma frequency is Drude's, unscreened. All electrons are taken to have one mean free path λ, which isn't calculated. Correlations that make electrons heavier are left out.", "In reality an actinide's 5f bands are much changed by spin–orbit coupling and by correlation, which are left out, so these figures are only a rough guide wherever those bands reach the Fermi level.", "These are the figures of the magnetic order that is given, and can change much with that order.", "The remaining notes are on the crystal's structure and ground state.", "A partly filled 5f shell has several states in r²SCAN, and a calculation can end in one that is up to 0.1 eV per atom above the lowest, with another gap and another ranking of the magnetic orders. In our tests, r²SCAN's volumes for metals with moments on uranium ran from 4% too small to 7% too large.", "DFT can miss strong correlation in the 5f bands of uranium, so the real states at the Fermi level may be quite different.", "r²SCAN can give a metal moments that are too large, or that the real one lacks, and can choose the wrong order."], "caution": "The crystal's structure or ground state is in some doubt; see the notes after the results.", "values": {"plasma_frequency_eV": 1.81, "rms_fermi_velocity_1e5_m_per_s": 4.11, "resistivity_times_mean_free_path_1e-16_ohm_m2": 67.6, "lowest_plasma_frequency_eV": 1.71, "highest_plasma_frequency_eV": 1.97, "resistivity_times_mean_free_path_along_best_axis_1e-16_ohm_m2": 49.9, "resistivity_times_mean_free_path_along_worst_axis_1e-16_ohm_m2": 87.5}, "structure": {"cell": {"a": 4.005, "b": 5.678, "c": 20.128}, "sites": [["Y", "4i", 0, 0, 0.2014], ["Y", "4i", 0, 0, 0.399], ["U", "2a", 0, 0, 0], ["P", "2d", 0.5, 0, 0.5], ["P", "4j", 0.5, 0, 0.0989], ["P", "4j", 0.5, 0, 0.2999]], "relaxed_in": "r²SCAN", "starting_structure": "a calculated one from the Alexandria database"}, "ground_state": {"method": "r²SCAN", "program": "dft", "energy_above_hull_meV_per_atom": 2, "magnetic_order": "antiferromagnetic"}, "notes_on_the_results": {"notes": ["The plasma frequency is 1.97 eV along b, 1.72 along a and 1.71 along c, with a root mean square of 1.81. On their own k-mesh, these sums have 0.17 states per eV and atom at the Fermi level.", "The resistivity times λ is 49.9 × 10⁻¹⁶ Ω m² along b, 77.4 along a and 87.5 along c, with a harmonic mean of 67.6.", "The remaining notes are on the crystal's structure and ground state.", "The ground state's moments on uranium are the spins alone, without the orbital moments that spin–orbit coupling brings. The real moments on uranium, and their order, may be quite different, and in many such metals they vanish."]}, "run_times": {"this_property": ["r²SCAN single point with band energies, 12 runs (20 atoms, 196 k-points, spin-polarised): from 46 s (bands at 100 k-points) to 11 min (bands at 320 k-points) on 16 vCPUs, summing to 48 min.", "BoltzTraP2, band interpolation and Boltzmann transport, 5 runs (20 atoms, 18 bands): from 3 s (44 irreducible k-points) to 15 s (1,508 irreducible k-points) on 4 vCPUs (AMD EPYC), summing to 32 s.", "Together these used 13 vCPU-hours."]}}